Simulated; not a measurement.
{"formula": "Pt3TeO8", "space_group": "P6_3mc", "property": "spin–orbit splittings at the band edges", "method": {"name": "r²SCAN with spin–orbit coupling", "program": "dft", "known_error": "In our tests on 11 semiconductors with no atom heavier than tellurium, r²SCAN's split-off energies were typically 5% under the measured ones (in Carrier and Wei, arXiv:cond-mat/0403409), while its gaps are usually too narrow, and its spin splittings have had only one test against measurement (Sakano et al., arXiv:1205.3005)."}, "notes": ["The bands, and so the gap, were made self-consistent with spin–orbit coupling, with no atom moved.", "Coordinates of k are in the reciprocal axes of the conventional cell."], "caution": "Some of these results are doubtful; see the notes after them.", "structure": {"cell": {"a": 6.279, "c": 8.968}, "sites": [["Pt", "6c", 0.1662, 0.8338, 0], ["Te", "2b", "1/3", "2/3", 0.2928], ["O", "2a", 0, 0, 0.1033], ["O", "2b", "1/3", "2/3", 0.896], ["O", "6c", 0.144, 0.856, 0.3797], ["O", "6c", 0.4748, 0.5252, 0.1276]], "relaxed_in": "r²SCAN", "starting_structure": "a calculated one from the Alexandria database"}, "values": {"r²SCAN_gap_without_the_coupling_eV": 0.4, "r²SCAN_gap_with_the_coupling_eV": 0.44, "valence_top_at": "near k = (0.04, 0, 0)", "conduction_bottom_at": "near k = (0.42, 0, 0)", "valence_spin_splitting_meV": 11, "valence_spin_splitting_coefficient_α_eV_Å": 0.12, "conduction_spin_splitting_meV": 41, "conduction_spin_splitting_coefficient_α_eV_Å": 0.24}, "ground_state": {"method": "r²SCAN", "program": "dft", "energy_above_hull_meV_per_atom": 129, "magnetic_order": "none"}, "notes_on_the_results": {"notes": ["r²SCAN's gap with the coupling, 0.44 eV, is well under HSE06's with spin–orbit coupling, 1.41, which can make the spin splittings many times too large.", "Without the coupling, neither edge is a threefold level that lies clear of the other bands, so no split-off energy is given.", "Spins at the valence edge: the band's two branches lie 11 meV apart. The edge lies 0.048 Å⁻¹ from Γ, where time reversal makes them meet, and 2.9 meV higher than the band there. Near Γ they part by 2αk, with a linear coefficient α of 0.12 eV Å across [0 0 1] and next to nothing along it. The spins circle round the point at right angles to k, in Rashba's pattern. Their component along any one axis makes up at most 50% of their squared length, with each direction of k weighted by its splitting squared. Rashba's pattern makes up 100% of the spins' squared length, with the same weights.", "Spins at the conduction edge: the band's two branches lie 41 meV apart. The edge lies 0.096 Å⁻¹ from M, where time reversal makes them meet, and 15 meV lower than the band there. Near M they part by 2αk, with a linear coefficient α of 0.24 eV Å along [2 1 0] and next to nothing across it. The spins keep mostly to one axis, along [0 1 0]. Their component along it makes up 99% of their squared length, with each direction of k weighted by its splitting squared. The points that are equivalent to it, or nearly, have other axes, and over them all the share is 50%. Rashba's pattern makes up 59% of the spins' squared length, with the same weights.", "The remaining notes are on the crystal's structure and ground state.", "In r²SCAN, a gap as narrow as this crystal's is often half the real one, or less."]}, "run_times": {"this_property": ["r²SCAN+SOC single point with band energies (24 atoms, 75 k-points, with a search for the band edges over many further k-points): 51 s on 16 vCPUs (AMD EPYC)."]}}